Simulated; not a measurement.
{"formula": "SeO2", "space_group": "P4_2/mbc", "property": "refractive index and optical absorption", "method": {"name": "r²SCAN+rVV10 by independent particles, moved to HSE06's gap, without excitons, local fields, phonons or spin–orbit coupling", "program": "dft", "known_error": "In our tests on 54 crystals with direct gaps over 1.2 eV, it missed the refractive index measured below the gap by 3% on average, while Abbe numbers were about a quarter too high, and absorption near the edge was often only half the measured."}, "notes": ["Local fields would lower the index and the absorption most for light polarised perpendicular to its chains.", "The remaining notes are on the crystal's structure and ground state.", "The gap in r²SCAN+rVV10 is typically 20 to 30% too narrow, by our tests."], "structure": {"cell": {"a": 8.283, "c": 5.065}, "sites": [["Se", "8h", 0.1352, 0.207, 0], ["O", "8g", 0.3622, 0.8622, 0.25], ["O", "8h", 0.0586, 0.8278, 0]], "relaxed_in": "r²SCAN+rVV10", "starting_structure": "a measured one from the Crystallography Open Database"}, "values": {"refractive_index_at_long_wavelengths": 1.98, "electronic_permittivity": 3.93, "refractive_index_at_589_nm": 2.03, "refractive_index_at_589_nm_by_polarisation": {"across c": 1.99, "along c": 2.1}, "birefringence_at_long_wavelengths": 0.093, "birefringence_at_589_nm": 0.104, "abbe_number": 30, "onset_of_direct_absorption_at_1_per_μm_eV": 5.34, "onset_above_band_gap_eV": 0.28, "onset_of_direct_absorption_at_10_per_μm_eV": 5.49, "direct_absorption_at_589_nm_per_μm": 0, "efficiency_of_an_ideal_solar_cell_0.5_μm_thick_by_direct_absorption_percent": 0.0}, "measured": ["Measured: refractive index 1.76 (at 589 nm).", "Measured: refractive index 1.76 (at 589 nm, in the basal plane).", "Measured: size of the birefringence 0.03 (at 589 nm)."], "ground_state": {"method": "r²SCAN+rVV10", "program": "dft", "energy_above_hull_meV_per_atom": 0, "magnetic_order": "none"}, "notes_on_the_results": {"notes": ["Every transition is moved up by 1.07 eV, which makes the least direct gap 5.34 eV, as in HSE06. The band gap in HSE06 is 5.07 eV, and without phonons nothing is absorbed between the two.", "The transition across r²SCAN+rVV10's least direct gap, at Z, is allowed: its Kane energy 2|p|²/m is 1.4 eV, as a mean over polarisations (0.00 across c and 4.1 along c). Several states lie at each end, and the Kane energy is summed over those at one end.", "Some polarisation reaches 1 per μm at 5.34 eV, and at 5.44 eV all of them do, a spread of 0.10 eV. By axis, it is first reached at 5.44 eV across c and 5.34 eV along c.", "Up to 12 eV, the mean ε₂, smoothed, has a peak of 6.9 at 6.7 eV.", "The onsets share the error of HSE06's gap. In our tests on crystals other than halides to which it gave 4 to 6 eV, HSE06 missed 14 measured band gaps by 0.4 eV on average, nearly always too narrow, and 28 edges of absorption by as much, either way."]}, "run_times": {"this_property": ["HSE06 single point with band energies (24 atoms, 16 k-points, bands at 1 k-point): 49 s on 16 vCPUs (Intel Xeon).", "r²SCAN+rVV10 single point with independent-particle optics, 2 runs (24 atoms, 54 k-points): 40 s (1 k-point for the optics, 43 empty bands) and 13 min (74 empty bands) on 4 vCPUs (Intel Xeon).", "Together these used 69 vCPU-minutes."]}}